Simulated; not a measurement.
{"formula": "Sc3ZrCo4", "space_group": "P4/mmm", "property": "magnetic moments under pressure", "method": {"name": "r²SCAN, from cells of slightly less and more volume with the shape and atoms relaxed, at 0 K", "program": "dft", "known_error": "In our tests of r²SCAN on three strongly magnetic metals, the net moment's fall with pressure was within 12% of the measured one in two of them, but three times too small in YFe₂, and in 29 crystals whose d ln m/d ln V was 1 or more, another meta-GGA found no magnetic order in half, and typically differed by a factor of two in the rest."}, "notes": ["The remaining notes are on the crystal's structure and ground state.", "r²SCAN can give a metal moments that are too large, or that the real one lacks, and can choose the wrong order."], "structure": {"cell": {"a": 4.465, "c": 6.313}, "sites": [["Sc", "1a", 0, 0, 0], ["Sc", "1b", 0, 0, 0.5], ["Sc", "1c", 0.5, 0.5, 0], ["Zr", "1d", 0.5, 0.5, 0.5], ["Co", "4i", 0, 0.5, 0.2531]], "relaxed_in": "r²SCAN", "starting_structure": "a calculated one from the Alexandria database"}, "values": {"log_moment_slope_with_log_volume": 1.87, "hydrostatic_bulk_modulus_GPa": 111}, "ground_state": {"method": "r²SCAN", "program": "dft", "energy_above_hull_meV_per_atom": 0, "magnetic_order": "ferromagnetic"}, "notes_on_the_results": {"notes": ["With 2% less and more volume (steps of 0.02 in ln V), and the shape and atoms relaxed, in the same magnetic order, the pressure changes by +2.31 and −2.12 GPa, which is a bulk modulus of 111 GPa. Each 1% of volume changes a by 0.33% and c by 0.34%.", "The integral of the spin density's size, which is 1.03 μB per atom, changes by −3.73% when squeezed and by +3.76% when stretched, so d ln m/d ln V is 1.87. The net moment changes by +0.017 and −0.021 μB per formula unit."]}, "run_times": {"this_property": ["r²SCAN relaxation in a fixed cell, 5 runs (8 atoms, 720 k-points, spin-polarised): from 12 s (1 step) to 20 s (3 steps) on 16 vCPUs (AMD EPYC), summing to 77 s."]}}